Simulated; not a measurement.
{"step": "Ni(dmap)2* → Ni(CH3N(CH3)CH2C(CH3)O)(dmap)* + H*", "covered_by": "Si*, 4 in the cell, or 2.6 a nm²", "abbreviations": {"dmap": "1-dimethylamino-2-propoxide, C5H12NO"}, "face": "NiSi(111)", "about": "Part of a network of reactions for the thermal atomic layer deposition of NiSi on itself. The slab was cut from the crystal at rev-vdW-DF2's lattice (a = 5.156, b = 3.364, c = 5.600 Å), and is 8.2 Å thick, with its lowest 57% of atoms held and Ni and Si outermost. In rev-vdW-DF2 it had the lowest surface energy, by only 1 to 3%, of 39 endings of 9 low-index faces that aren't polar, each in its smallest cell, at chemical potentials midway between those of the film's equilibria with its two neighbouring solids. In rev-vdW-DF2's tests of this slab with Cl, CO and an adatom, a finer k-mesh than the energies' moved an energy of adsorption by up to 0.01 eV (0.8%), a wider cell (where the site was the same) by 0.009 eV (0.7%), and more held layers by 0.03 eV (2.3%), where the percentages are of those energies' mean size.", "method": "Plane-wave PAW DFT in our DFT code. rev-vdW-DF2 made the structures and vibrations, from starts that learned potentials proposed, and r²SCAN+rVV10, optB88-vdW and RPBE are single points on those structures. optB88-vdW is close kin to rev-vdW-DF2, so their agreement shows little. RPBE has no dispersion, so it binds large fragments too weakly, to the slab and to each other. A star marks what is adsorbed. Energies are electronic, with no zero-point energy unless they say so. PET-MAD ran with D3 dispersion. The slab is Ni56Si64, with its lowest 68 atoms held, in a cell of 1.54 nm² by 27.5 Å, with a dipole correction. Its k-mesh is 2×2 shifted for structures and 3×3 shifted for energies, which are extrapolated from a Gaussian smearing of 0.2 eV. Each energy had a search for lower electronic states. rev-vdW-DF2's also tested for a magnet, and the other methods have spin only where it found one. In a bond or a structure the slab's atoms are marked (s) and the layer's (l), and z is from the slab's highest atom under the layer alone. Atoms count as bonded within 1.22 times the sum of their covalent radii plus 0.1 Å, and hollows of different stacking aren't told apart. Wavenumbers are with the slab held still, so by the reduced mass the stretch of a bond to one of its atoms is too low, by up to about half where that atom is much the lighter. The layer is held still too, so the stretch of a heavy atom's bond to one of its light atoms can be several times too low. The layer serves as the surface. Its atoms stay near their places in the lowest arrangement found in which all touch the slab, and none of the slab's moves by over about 1.8 Å. Each energy is taken against that layer alone. Whatever the equation names is added to the whole layer. Whether such a layer would form, or last at a process's temperature, isn't tested here. Each reactant and product is at its lowest found, in a cell of its own with the whole layer. But Ni(dmap)2* was sought by landing the free molecule, so a lower form may lie behind a barrier. A path may pass through such a form, and the values still count from the given one.", "the_layer_alone_in_rev-vdW-DF2": {"copies_by_their_bonds": {"Si to 2 Ni and 3 Si": 4}}, "search": "The learned potential PET-MAD began 18 scans and 40 guesses with the bonds half made, and refined the lowest. DFT tried 3 of its lowest paths, and a lower one may exist. Moves between sites are taken to be faster than the step.", "known_errors": ["Against 15 barriers of small molecules on Ru, Rh, Ir and NiAl, derived from measurements (three are those of functionals that match molecular beams, one of them RPBE), the mean absolute error was 0.41 eV (46% of the mean size) in rev-vdW-DF2, 0.50 (55%) in r²SCAN+rVV10, 0.35 (39%) in optB88-vdW and 0.16 (18%) in RPBE. On average rev-vdW-DF2 put the 7 from the gas 0.56 eV (77%) too low, the 5 splittings on the surface 0.29 eV (31%) too low and the 3 recombinations 0.28 eV (22%) too high. In rev-vdW-DF2, 29 differences between them of over 0.2 eV (0.87 on average) were 58% off, and 86% had the right sign. So rev-vdW-DF2 missed our pass mark (0.2 eV and 25%, with differences under 50% off and 85% right in sign). RPBE met it. Trends between faces are barely tested. No measured case had a halogen, a precursor or a large ligand, or was on Mo or a silicide.", "In all 26 whole reactions that were checked against tabulated enthalpies (of metal halides, carbonyls and RuO₄), all four methods put the way from the gaseous precursor to the film too far uphill, by a mean 1.6 to 1.9 eV a molecule (47% to 57% of the mean size). Their spread doesn't show this error, and how it's shared among the steps is unknown.", "That check is of clean faces. Among spectators only two values were checked, water's binding among O on Ru and CO's barrier to burning among O on Rh (with 0.44 of a layer, against the measured 0.5), and the mean absolute error was 0.18 eV (20% of the mean size) in rev-vdW-DF2, 0.33 (37%) in r²SCAN+rVV10, 0.18 (21%) in optB88-vdW and 0.27 (30%) in RPBE. These are too few for a pass.", "A lower arrangement may exist. A fragment that is no step's reactant has seldom had such a start.", "Of 161 random states and tops on covered faces, a search twice as long from another seed found one lower by over 0.1 eV for 29 (18%), by 1.12 eV at most, and only a higher one for 25. It found one for 1 of the 2 that had none.", "In 14 random cases with no spin in the narrower cells, VASP's r²SCAN+rVV10 gave the saddles' heights over their two ends within 0.008 eV of this program's on average (1.0% of their mean size), and 0.04 eV at worst."], "outcome": "The top is a saddle that was converged on DFT's forces, with a negative curvature along its mode. DFT relaxations from its two sides gave the structures before and after it. Those could stop at 0.05 eV/Å, so either may be a shelf and no true minimum.", "top_above_the_reactants_eV": {"covered": {"rev-vdW-DF2": 1.03, "r²SCAN+rVV10": 1.13, "optB88-vdW": 1.04, "RPBE": 0.98, "range": "0.15 eV, 14% of their mean size (0.10 eV without RPBE)"}, "clean": {"rev-vdW-DF2": 1.87, "r²SCAN+rVV10": 1.96, "optB88-vdW": 1.97, "RPBE": 2.04}}, "top_above_the_free_molecule_eV": {"covered": {"rev-vdW-DF2": -0.81, "r²SCAN+rVV10": -0.92, "optB88-vdW": -1.0, "RPBE": 0.68, "range": "1.68 eV, 197% of their mean size (0.19 eV without RPBE)", "signs": "differ, but only by RPBE's"}, "clean": {"rev-vdW-DF2": -2.84, "r²SCAN+rVV10": -3.11, "optB88-vdW": -2.9, "RPBE": -0.68}}, "rise_of_the_top_from_the_clean_face_eV": {"rev-vdW-DF2": 2.04, "r²SCAN+rVV10": 2.19, "optB88-vdW": 1.9, "RPBE": 1.36, "range": "0.83 eV, 44% of their mean size (0.29 eV without RPBE)", "signs": "agree"}, "rates": {"about": "By transition-state theory, at kT/h over the highest in free energy of the top and the two sides, with no tunnelling, diffusion or count of equivalent paths. Where two fragments meet, a constant is per site, and is to be multiplied by both coverages. The adsorbate's atoms vibrate harmonically on a rigid slab, with imaginary modes and those under 50 cm⁻¹ raised to that, which understates the entropy of what is loosely bound. They leave out the layer's own vibrations and the entropy of its arrangements. The products apart have no energy here, so no rise to them is counted.", "°C": [200, 300, 400], "forward": {"rev-vdW-DF2_zero_point_change_to_the_top_eV": -0.17, "rev-vdW-DF2_prefactor_over_the_top_at_300_°C_per_s": "5.0e+12", "log10_rate_constant_per_s": {"rev-vdW-DF2": [3.4, 5.1, 6.3], "r²SCAN+rVV10": [2.4, 4.3, 5.6], "optB88-vdW": [3.4, 5.1, 6.3], "RPBE": [4.0, 5.6, 6.7], "range": [1.6, 1.3, 1.1], "range_without_RPBE": [1.0, 0.8, 0.7]}}, "from_the_gas": {"about": "Of an ideal gas that is trapped at every collision, and then either leaves or takes this step, on 15 sites a nm².", "collisions_per_site_and_s_at_10_Pa": [5000.0, 4500.0, 4200.0], "log10_chance_per_collision": {"rev-vdW-DF2": [0.0, 0.0, 0.0], "r²SCAN+rVV10": [0.0, 0.0, 0.0], "optB88-vdW": [0.0, 0.0, 0.0], "RPBE": [-11.9, -10.7, -9.8], "range": [11.9, 10.7, 9.8], "range_without_RPBE": [0.0, 0.0, 0.0]}}}, "in_rev-vdW-DF2": {"apart": {"Ni(dmap)2*": "O to 1 Si"}, "along_the_path": {"before": {"eV_against_the_top_on_the_structures_mesh": -0.24, "parting_C6–H7_Å": 1.12, "bonded": "no bond to the slab"}, "top": {"eV_against_the_top_on_the_structures_mesh": 0.0, "parting_C6–H7_Å": 1.7, "bonded": "H to 1 Si"}, "after": {"eV_against_the_top_on_the_structures_mesh": -0.11, "parting_C6–H7_Å": 3.1, "bonded": "H to 1 Si"}}, "at_the_top": {"bonds_to_the_slab_Å": {"H7–Si(l)": [1.58]}, "own_bonds_Å": {"C2–C6": 1.5, "Ni1–O8": 1.87, "C6–O8": 1.29, "C6–C9": 1.52, "Ni1–N12": 1.95, "C9–N12": 1.49, "N12–C13": 1.48, "N12–C17": 1.49, "C21–C25": 1.52, "Ni1–O27": 1.8, "C25–O27": 1.42, "C25–C28": 1.52, "Ni1–N31": 1.94, "C28–N31": 1.5, "N31–C32": 1.48, "N31–C36": 1.48}, "bader_charge_e": 0.01, "bader_charges_e": {"Ni1": 0.89, "C2": 0.02, "C6": 0.73, "O8": -1.08, "C9": 0.26, "N12": -0.91, "C13": 0.29, "C17": 0.29, "C21": 0.02, "C25": 0.53, "O27": -1.0, "C28": 0.27, "N31": -0.91, "C32": 0.27, "C36": 0.3}, "work_function_eV": {"the_layer_alone": 4.86, "with_it": 3.33}, "wavenumbers_cm-1": "136i 32 37 50 55 73 78 104 117 124 141 154 182 189 200 221 227 233 239 244 256 268 274 296 303 317 325 369 374 405 418 429 485 486 508 516 543 621 676 771 800 809 819 836 854 888 904 923 951 964 968 987 991 1000 1059 1070 1077 1082 1113 1120 1156 1163 1172 1191 1222 1229 1253 1255 1287 1303 1317 1345 1348 1351 1365 1382 1386 1396 1406 1414 1417 1419 1420 1423 1424 1425 1429 1439 1442 1445 1448 1452 1455 1557 2779 2887 2910 2910 2912 2916 2921 2922 2928 2934 2983 2985 3003 3004 3008 3013 3015 3022 3028 3043 3054 3055 3061", "structure_Å": "Ni1 0.00 0.00 4.11; C2 2.66 -3.04 3.53; H3 2.01 -3.93 3.48; H4 3.40 -3.09 2.71; H5 3.21 -3.05 4.49; C6 1.84 -1.79 3.45; H7 1.27 -2.14 1.89; O8 0.74 -1.71 4.12; C9 2.50 -0.46 3.13; H10 3.59 -0.49 3.30; H11 2.35 -0.18 2.07; N12 1.85 0.59 3.98; C13 2.09 1.93 3.41; H14 1.58 2.68 4.03; H15 1.68 1.98 2.39; H16 3.18 2.13 3.37; C17 2.39 0.54 5.36; H18 2.25 -0.46 5.79; H19 3.47 0.79 5.34; H20 1.86 1.28 5.97; C21 -2.65 3.03 3.88; H22 -2.61 3.30 4.95; H23 -2.10 3.79 3.31; H24 -3.70 3.04 3.55; C25 -2.03 1.66 3.65; H26 -2.13 1.41 2.57; O27 -0.66 1.67 4.03; C28 -2.68 0.56 4.48; H29 -2.66 0.87 5.53; H30 -3.71 0.32 4.17; N31 -1.81 -0.66 4.35; C32 -2.20 -1.44 3.15; H33 -1.53 -2.31 3.05; H34 -2.12 -0.82 2.25; H35 -3.24 -1.80 3.25; C36 -1.92 -1.51 5.55; H37 -1.60 -0.94 6.43; H38 -1.27 -2.39 5.43; H39 -2.96 -1.84 5.68; Si(l) 0.74 -2.60 0.48"}}, "notes": ["Ni(dmap)2* is bound differently on the clean face (Ni to 2 Ni and 3 Si; O to 1 Si (×2)), so the two faces' values are of unlike states.", "Ni(dmap)2* is taken as it lands from the gas, with no full bond from its Ni to the slab. A form with one may be much lower, and may be the one in which it lands on another face.", "The two faces' tops are bound in unlike ways, so their difference includes a change of path."], "notes_on_the_results": {"doubts": ["In rev-vdW-DF2 1 of 6 starts of Ni(dmap)2* on the clean face didn't stay as they were. The lowest of those became Ni(dmap)* + dmap*, 0.53 eV above the given state, which may be short-lived."]}, "run_times": ["a search for a fragment's layers with the learned potential PET-MAD (148 atoms): 4,664 s on 16 vCPUs (AMD EPYC).", "anneals by molecular dynamics, and relaxations with a learned potential, and not DFT (124 atoms): 151 s on one shared H100.", "relaxations with a learned potential, and not DFT (124 atoms): 2 s on one shared H100.", "rev-vdW-DF2 relaxation of a slab in our DFT code, 2 runs (124 atoms): 128 to 141 s each on 16 vCPUs (AMD EPYC).", "rev-vdW-DF2 single point on a slab in our DFT code, with a search for lower electronic states, 3 runs (124 atoms): 51 to 592 s each on 16 vCPUs (AMD EPYC).", "a search for a fragment's poses with the learned potential PET-MAD (163 atoms): 1,815 s on 16 vCPUs (Intel Xeon).", "a search for a step's saddles with the learned potential PET-MAD (163 atoms): 3,314 s on 16 vCPUs (Intel Xeon).", "rev-vdW-DF2 search for a saddle and its ends in our DFT code, with the learned potential PET-MAD choosing the steps (163 atoms): 23,615 s on 16 vCPUs (Intel Xeon).", "r²SCAN+rVV10 single point on a slab in our DFT code, with a search for lower electronic states, 2 runs (124 to 163 atoms): 375 to 914 s each on 16 vCPUs (AMD EPYC, Intel Xeon).", "optB88-vdW single point on a slab in our DFT code, with a search for lower electronic states, 2 runs (124 to 163 atoms): 90 to 151 s each on 16 vCPUs (AMD EPYC).", "RPBE single point on a slab in our DFT code, with a search for lower electronic states, 2 runs (124 to 163 atoms): 109 to 112 s each on 16 vCPUs (AMD EPYC).", "rev-vdW-DF2 single point on a slab in our DFT code, with a search for lower electronic states (163 atoms): 379 s on 32 vCPUs (AMD EPYC).", "rev-vdW-DF2 force constants of an adsorbate by finite differences in our DFT code, 7 runs (163 atoms): 2,095 to 6,291 s each on 16 vCPUs (AMD EPYC, Intel Xeon)."]}